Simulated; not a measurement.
{"formula": "SrMgAu2Ga", "space_group": "I-4m2", "property": "electric field gradients and quadrupole couplings", "method": {"name": "r²SCAN", "program": "dft", "known_error": "These runs use's own PAW data, which differ from the ground state's."}, "notes": ["The gradients are for atoms at rest. Vzz is the tensor's principal value of largest size. A coupling is the size of eQVzz/h, for the isotope's tabulated quadrupole moment Q (Stone, IAEA, INDC(NDS)-0833, 2021).", "Spin–orbit coupling is left out, which can move the gradients at and beside Au. In our tests it moved some heavy elements' by next to nothing, and Bi's in Bi₂Se₃ by over half."], "caution": "Some of these results are doubtful; see the notes after them.", "values": {"sites": {"Sr": {"Vzz_1e21_V_per_m2": 4.52, "asymmetry": 0.0, "isotope": "87Sr", "quadrupole_coupling_size_MHz": 33.3, "highest_NQR_line_MHz": 5.55}, "Mg": {"Vzz_1e21_V_per_m2": 0.07, "asymmetry": 0.0, "isotope": "25Mg", "quadrupole_coupling_size_MHz": 0.355, "highest_NQR_line_MHz": 0.106}, "Au": {"Vzz_1e21_V_per_m2": 18.7, "asymmetry": 0.61, "Vzz_axis": "at right angles to c", "isotope": "197Au", "quadrupole_coupling_size_MHz": 248, "highest_NQR_line_MHz": 131}, "Ga": {"Vzz_1e21_V_per_m2": -1.5, "asymmetry": 0.0, "isotope": "69Ga", "quadrupole_coupling_size_MHz": 6.21, "highest_NQR_line_MHz": 3.1}}}, "structure": {"cell": {"a": 4.329, "c": 11.967}, "sites": [["Sr", "2a", 0, 0, 0], ["Mg", "2c", 0, 0.5, 0.25], ["Au", "4e", 0, 0, 0.3827], ["Ga", "2d", 0, 0.5, 0.75]], "relaxed_in": "r²SCAN", "starting_structure": "a calculated one from the Alexandria database"}, "ground_state": {"method": "r²SCAN", "program": "dft", "energy_above_hull_meV_per_atom": 22, "magnetic_order": "none"}, "notes_on_the_results": {"notes": ["By Löwdin's projections in the DFT code, Au's d orbitals hold 9.68 electrons, and dxy + dx²−y² − (dxz + dyz)/2 − dz² is −0.03, with z along the axis of Vzz. These counts move charge from anions to cations, so they compare only between sites with like neighbours, and to about 0.03 electron. A positive imbalance makes Vzz more positive, but uneven p orbitals, which aren't counted, often outweigh it.", "The gradient at Au is less sure than the known error says. Those of linear gold(I) were 11 to 38% too small, and those of square-planar gold(III) up to 1.9 mm/s off, most of all where the measured one is near zero.", "At Sr, Mg and Ga, a coarser mesh of k-points may change the gradient by up to a quarter, or by 0.04 × 10²¹ V/m² where it is small."]}, "run_times": {"this_property": ["r²SCAN single point with electric field gradients (5 atoms, 4,000 k-points): 94 s on 4 vCPUs (Intel Xeon).", "r²SCAN single point with electric field gradients on a coarser k-mesh as a check (5 atoms, 1,728 k-points): 20 s on 4 vCPUs (Intel Xeon).", "r²SCAN single point (5 atoms, 864 k-points): 27 s on 4 vCPUs (AMD EPYC).", "Together these used 9.4 vCPU-minutes."]}}